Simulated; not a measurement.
{"formula": "Ti4PdCu", "space_group": "Cmmm", "property": "electric field gradients and quadrupole couplings", "method": {"name": "r²SCAN", "program": "our DFT code", "known_error": "In our tests on 74 crystals, 83 quadrupole couplings of various elements lay typically 10% from the measured ones, and within 25% four times in five, though small ones can be far off."}, "notes": ["The gradients are for atoms at rest. Vzz is the tensor's principal value of largest size. A coupling is the size of eQVzz/h, for the isotope's tabulated quadrupole moment Q (Stone, IAEA, INDC(NDS)-0833, 2021). A site's number counts its element's sites in the structure's order.", "The gradient at Pd is what is left of large parts that cancel. In our repeats of gradients over 0.3 × 10²¹ V/m² that passed our other checks, our DFT code's and VASP's sizes differed by over a quarter at 3 of 36 sites of Pd and 12 of 55 of Pt."], "caution": "Some of these results are doubtful; see the notes after them.", "structure": {"cell": {"a": 4.138, "b": 10.972, "c": 4.136}, "sites": [["Ti", "4i", 0, 0.337, 0], ["Ti", "4j", 0, 0.1645, 0.5], ["Pd", "2a", 0, 0, 0], ["Cu", "2c", 0.5, 0, 0.5]], "relaxed_in": "r²SCAN", "starting_structure": "a calculated one from the Open Quantum Materials Database"}, "values": {"sites": {"Ti1": {"Vzz_1e21_V_per_m2": -0.1, "asymmetry": 0.56, "isotope": "49Ti", "quadrupole_coupling_size_MHz": 0.577, "highest_NQR_line_MHz": 0.119}, "Ti2": {"Vzz_1e21_V_per_m2": 0.07, "asymmetry": 0.63, "isotope": "49Ti", "quadrupole_coupling_size_MHz": 0.448, "highest_NQR_line_MHz": 0.092}, "Pd": {"Vzz_1e21_V_per_m2": -5.36, "asymmetry": 0.07, "isotope": "105Pd", "quadrupole_coupling_size_MHz": 85.6, "highest_NQR_line_MHz": 25.7}, "Cu": {"Vzz_1e21_V_per_m2": -3.72, "asymmetry": 0.05, "Vzz_axis": "along b", "isotope": "63Cu", "quadrupole_coupling_size_MHz": 19.8, "highest_NQR_line_MHz": 9.9}}}, "ground_state": {"method": "r²SCAN", "program": "our DFT code", "energy_above_hull_meV_per_atom": 10, "magnetic_order": "none"}, "notes_on_the_results": {"notes": ["By Löwdin's projections, Cu's d orbitals hold 9.69 electrons, and dxy + dx²−y² − (dxz + dyz)/2 − dz² is −0.01, with z along the axis of Vzz. These counts move charge from anions to cations, so they compare only between sites with like neighbours, and to about 0.03 electron. A positive imbalance makes Vzz more positive, but uneven p orbitals, which aren't counted, often outweigh it.", "At Ti1, Ti2 and Pd, a coarser mesh of k-points may change the gradient by up to a quarter, or by 0.04 × 10²¹ V/m² where it is small."]}, "run_times": {"this_property": ["Our DFT code, r²SCAN single point with electric field gradients (6 atoms, 4,000 k-points): 13 s on 16 vCPUs (AMD EPYC).", "Our DFT code, r²SCAN single point with electric field gradients (6 atoms, 1,944 k-points): 39 s on 4 vCPUs (AMD EPYC).", "Our DFT code, r²SCAN single point (6 atoms, 864 k-points): 25 s on 4 vCPUs (AMD EPYC).", "Together these used 7.7 vCPU-minutes."]}}